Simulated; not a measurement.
{"material": "I4₁/amd Sn(110) on Im-3m Fe(110)", "family": "joints between two conductors", "design": {"substrate": "Fe", "film": "Sn", "fit": 1}, "method": "One abrupt interface between two stoichiometric slabs in vacuum, at 0 K, with the film strained to the substrate. Indices are on the axes of each space group's standard setting. Each crystal was relaxed beforehand in r²SCAN+rVV10 in VASP. The learned potential PET-MAD ranked its faces and endings, and with D3 chose the arrangement, and but for magnetic metals and some other magnets set the film's thinning and inner displacements and each slab's far face, which DFT holds as they are. r²SCAN+rVV10 in our DFT code (PAW, 480 eV, dipole correction) relaxed up to 6 Å on each side of the interface, and the same atoms of each slab alone, for up to three pairs of endings. The values are those of the pair with the highest work of separation less the cost of its two cuts, which is the potential's less what the bare slabs gain in DFT.", "check_against_measurements": {"summary": "The works were compared with published values for 30 pairs. The 6 pairs of solid elements, whose values rest on estimated surface energies, were 0.27 J/m² off (root mean square), but the 24 of a metal on a carbide, nitride or boride, mostly measured as liquid drops and then raised by 28% (the median by which the solid metals' calculated surface energies exceed their liquids' measured surface tensions), were 1.3 J/m² too high on average, and their differences hardly beat predicting none (1.15 against 1.26 J/m²). The work functions of 41 faces, nearly all of elements, were 0.31 eV off, and 0.11 eV too low on average. Works between other compounds, and the distance, are unchecked. About a fifth of the library was added after this comparison: most of its magnets, ordered alloys and semimetals, every crystal of over 24 atoms, and those with Pr, Nd or a noble gas.", "properties": {"work of separation": {"bar": "missed, with an error in a change of 1.18 J/m², against a bar of 0.45 and 1.44 for predicting no change", "least_change_taken_as_resolved": "1.45 J/m²"}, "contact potential": {"bar": "missed, with an error in a change of 0.41 eV, against a bar of 0.30 and 0.82 for predicting no change", "least_change_taken_as_resolved": "0.45 eV"}}}, "warnings": ["Nothing tests how far the two crystals would react in time, or whether this interface could be grown. Other faces, endings or oxygen contents can give very different values."], "substrate": {"formula": "Fe", "space_group": "Im-3m", "lattice_lengths_A": [2.855, 2.855, 2.855], "face": "(110)", "cells_in_the_ending": 1, "outer_planes_before_relaxing": "Fe, Fe at 2.0 Å", "bare_work_function_eV": 5.01}, "film": {"formula": "Sn", "space_group": "I4_1/amd", "lattice_lengths_A": [5.836, 5.836, 3.185], "face": "(110)", "cells_in_the_ending": 1, "outer_planes_before_relaxing": "Sn, Sn at 2.1 Å", "note": "The lattice lengths are the unstrained crystal's, and the bare levels the strained film's.", "bare_work_function_eV": 4.51}, "fit": "5 cells of Sn(110) on 11 of Fe(110), with [1-1-3] along [3-3-1], in 63.4 Å² and 96 atoms; the film is strained by −0.6% and −3.0% in the plane and +1.6% along its normal", "values": {"work_of_separation_J_per_m2": 2.58, "shortest_distance_across_A": 2.58, "contact_potential_eV": -0.5}, "standard_errors": {}, "definitions": {"work_of_separation_J_per_m2": "The energy to part the interface into two relaxed slabs, with the film still strained.", "shortest_distance_across_A": "The shortest distance between an atom of the substrate and one of the film.", "contact_potential_eV": "The film's work function less the substrate's, on the bare faces that join."}, "search": ["the learned potential PET-MAD, with D3's dispersion, relaxed 32 placings, and has a work of separation of 2.95 J/m² for this one", "Sn ends, before relaxing and in one cell of its face, in Sn, Sn at 2.1 Å", "the potential has no spin, and was given Cr in place of Fe", "in the search, ferromagnetic Fe kept its bulk's structure throughout"], "other_endings": [], "bonding": "shortest distance across 2.58 Å (Sn–Fe, the film's atom first); contacts within 1.17 times their covalent radii and 0.7 Å of both atoms' shortest: Sn–Fe 25.2 per nm² at 2.58–3.12 Å", "structure": {"cell_A": [[-5.769, 2.331, 0.0], [-4.121, -9.324, 0.0], [0.0, 0.0, 35.84]], "symbols": "Fe Fe Fe Fe Fe Fe Fe Fe Fe Fe Fe Fe Fe Fe Fe Fe Fe Fe Fe Fe Fe Fe Fe Fe Fe Fe Fe Fe Fe Fe Fe Fe Fe Fe Fe Fe Fe Fe Fe Fe Fe Fe Fe Fe Fe Fe Fe Fe Fe Fe Fe Fe Fe Fe Fe Fe Fe Fe Fe Fe Fe Fe Fe Fe Fe Fe Sn Sn Sn Sn Sn Sn Sn Sn Sn Sn Sn Sn Sn Sn Sn Sn Sn Sn Sn Sn Sn Sn Sn Sn Sn Sn Sn Sn Sn Sn", "substrate_atoms": 66, "positions_from_the_learned_potential_A": [[-6.59, -5.83, 6.5], [-7.42, -6.99, 8.52], [-6.59, -5.83, 10.54], [-7.42, -6.99, 12.56], [-6.59, -5.83, 14.58], [-7.42, -6.99, 16.6], [-7.42, -3.5, 6.5], [-8.24, -4.66, 8.52], [-7.42, -3.5, 10.54], [-8.24, -4.66, 12.56], [-7.42, -3.5, 14.58], [-8.24, -4.66, 16.6], [-4.12, -5.83, 6.5], [-4.94, -6.99, 8.52], [-4.12, -5.83, 10.54], [-4.94, -6.99, 12.56], [-4.12, -5.83, 14.58], [-4.94, -6.99, 16.6], [-4.94, -3.5, 6.5], [-5.77, -4.66, 8.52], [-4.94, -3.5, 10.54], [-5.77, -4.66, 12.56], [-4.94, -3.5, 14.58], [-5.77, -4.66, 16.6], [-5.77, -1.17, 6.5], [-6.59, -2.33, 8.52], [-5.77, -1.17, 10.54], [-6.59, -2.33, 12.56], [-5.77, -1.17, 14.58], [-6.59, -2.33, 16.6], [-2.47, -3.5, 6.5], [-3.3, -4.66, 8.52], [-2.47, -3.5, 10.54], [-3.3, -4.66, 12.56], [-2.47, -3.5, 14.58], [-3.3, -4.66, 16.6], [-3.3, -1.17, 6.5], [-4.12, -2.33, 8.52], [-3.3, -1.17, 10.54], [-4.12, -2.33, 12.56], [-3.3, -1.17, 14.58], [-4.12, -2.33, 16.6], [-4.12, 1.17, 6.5], [-4.94, 0.0, 8.52], [-4.12, 1.17, 10.54], [-4.94, 0.0, 12.56], [-4.12, 1.17, 14.58], [-4.94, 0.0, 16.6], [-0.82, -1.17, 6.5], [-1.65, -2.33, 8.52], [-0.82, -1.17, 10.54], [-1.65, -2.33, 12.56], [-0.82, -1.17, 14.58], [-1.65, -2.33, 16.6], [-5.77, -8.16, 6.5], [-2.47, 0.0, 8.52], [-5.77, -8.16, 10.54], [-2.47, 0.0, 12.56], [-5.77, -8.16, 14.58], [-2.47, 0.0, 16.6], [-9.07, -5.83, 6.5], [0.0, 0.0, 8.52], [-9.07, -5.83, 10.54], [0.0, 0.0, 12.56], [-9.07, -5.83, 14.58], [0.0, 0.0, 16.6], [-1.73, -1.26, 29.34], [-3.87, -1.5, 27.3], [-2.47, 0.13, 25.15], [-3.12, -3.1, 23.08], [-1.73, -1.33, 21.13], [-3.6, -1.22, 18.86], [-4.53, -4.52, 29.34], [-6.67, -4.77, 27.3], [-5.28, -3.13, 25.15], [-5.91, -6.17, 23.07], [-4.6, -4.54, 20.83], [-6.79, -5.17, 18.9], [-7.33, -7.79, 29.34], [-5.35, 1.29, 27.3], [-8.08, -6.4, 25.15], [-4.61, -0.27, 23.08], [-7.5, -7.71, 21.1], [-5.43, 1.15, 18.95], [-6.01, -1.72, 29.34], [-2.38, -4.3, 27.3], [-6.76, -0.34, 25.15], [-7.4, -3.47, 23.02], [-5.96, -1.84, 20.9], [-2.35, -4.1, 18.89], [-8.81, -4.99, 29.34], [-5.18, -7.56, 27.3], [-3.79, -5.93, 25.15], [-4.42, -8.95, 23.07], [-3.23, -7.24, 20.87], [-5.52, -8.06, 18.87]], "relaxed_positions_A": [[-6.59, -5.83, 6.5], [-7.42, -6.99, 8.52], [-6.59, -5.83, 10.54], [-7.43, -7.0, 12.57], [-6.61, -5.84, 14.57], [-7.43, -6.98, 16.73], [-7.42, -3.5, 6.5], [-8.24, -4.66, 8.52], [-7.42, -3.5, 10.54], [-8.25, -4.67, 12.56], [-7.42, -3.49, 14.56], [-8.25, -4.65, 16.65], [-4.12, -5.83, 6.5], [-4.94, -6.99, 8.52], [-4.12, -5.83, 10.54], [-4.96, -7.0, 12.55], [-4.12, -5.83, 14.51], [-4.95, -6.88, 16.51], [-4.94, -3.5, 6.5], [-5.77, -4.66, 8.52], [-4.94, -3.5, 10.54], [-5.78, -4.66, 12.54], [-4.94, -3.49, 14.51], [-5.74, -4.61, 16.48], [-5.77, -1.17, 6.5], [-6.59, -2.33, 8.52], [-5.77, -1.17, 10.54], [-6.59, -2.32, 12.56], [-5.76, -1.17, 14.6], [-6.58, -2.35, 16.67], [-2.47, -3.5, 6.5], [-3.3, -4.66, 8.52], [-2.47, -3.5, 10.54], [-3.29, -4.66, 12.54], [-2.45, -3.48, 14.57], [-3.33, -4.72, 16.47], [-3.3, -1.17, 6.5], [-4.12, -2.33, 8.52], [-3.3, -1.17, 10.54], [-4.11, -2.32, 12.55], [-3.29, -1.15, 14.6], [-4.11, -2.44, 16.52], [-4.12, 1.17, 6.5], [-4.94, 0.0, 8.52], [-4.12, 1.17, 10.54], [-4.94, 0.0, 12.58], [-4.12, 1.18, 14.63], [-4.93, -0.05, 16.64], [-0.82, -1.17, 6.5], [-1.65, -2.33, 8.52], [-0.82, -1.17, 10.54], [-1.64, -2.32, 12.57], [-0.82, -1.17, 14.62], [-1.64, -2.33, 16.72], [-5.77, -8.16, 6.5], [-2.47, 0.0, 8.52], [-5.77, -8.16, 10.54], [-2.47, -0.0, 12.57], [-5.78, -8.17, 14.59], [-2.47, 0.01, 16.65], [-9.07, -5.83, 6.5], [0.0, 0.0, 8.52], [-9.07, -5.83, 10.54], [-0.0, -0.0, 12.58], [-9.07, -5.82, 14.59], [-0.01, 0.07, 16.63], [-1.75, -1.33, 29.34], [-3.89, -1.58, 27.3], [-2.49, 0.06, 25.14], [-3.15, -3.06, 23.05], [-1.74, -1.37, 21.05], [-3.71, -1.33, 18.82], [-4.55, -4.6, 29.34], [-6.69, -4.84, 27.3], [-5.3, -3.21, 25.14], [-5.95, -6.19, 23.04], [-4.57, -4.59, 20.81], [-6.73, -5.04, 18.84], [-7.35, -7.86, 29.34], [-5.37, 1.22, 27.3], [-8.1, -6.47, 25.14], [-4.64, -0.23, 23.06], [-7.43, -7.79, 21.02], [-5.42, 1.17, 18.92], [-6.03, -1.8, 29.34], [-2.4, -4.37, 27.3], [-6.78, -0.41, 25.14], [-7.44, -3.46, 23.01], [-5.97, -1.86, 20.87], [-2.4, -4.18, 18.82], [-8.83, -5.06, 29.34], [-5.21, -7.64, 27.3], [-3.81, -6.0, 25.14], [-4.45, -9.0, 23.06], [-3.18, -7.33, 20.86], [-5.41, -7.94, 18.82]], "largest_force_eV_per_A": 0.049}, "run_times": ["structure search with the learned potential PET-MAD and D3 (96 atoms): 108 s on 16 vCPUs (AMD EPYC).", "r²SCAN+rVV10 relaxation of a slab in our DFT code, 3 runs (30 to 96 atoms): 60 to 2,825 s each on 16 vCPUs (AMD EPYC, Intel Xeon).", "r²SCAN+rVV10 single point of a slab in our DFT code (96 atoms): 297 s on 60 vCPUs (AMD EPYC).", "r²SCAN+rVV10 single point of a slab in our DFT code, 2 runs (30 to 66 atoms): 34 to 134 s each on 16 vCPUs (AMD EPYC)."]}